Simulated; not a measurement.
{"formula": "MoFe4Pt5", "space_group": "P4/mmm", "property": "magnetic ground state among collinear orders", "method": {"name": "r²SCAN", "program": "dft", "known_error": "On metals of V to Ni other than oxides and halides in our tests, it told rightly whether a magnet has a net moment or is an antiferromagnet in 82 of 96, made strong magnets' net moments 14% too large on average, and gave moments to 13 of 22 that have no magnetic order. Its competing phases and elements may have used any of our builds. Put on one zero, their energies agreed within 0.13 meV per atom in nine of ten, but about one magnetic run in fifty ended in another state."}, "notes": ["The moments are spins alone, and a site's is that within a sphere whose radius is about 0.4 of its atom's shortest bond.", "A label such as Fe1 counts that element's sites, in the structure's order.", "The values with spin–orbit coupling rest on a further run, with no atom moved and the spins started along c. All the others leave it out.", "r²SCAN puts the magnetic metals Cr, Fe and Co too low in energy beside many of their compounds, so one that has been made can seem unstable, most of all where that element is among its competing phases.", "Plain r²SCAN's moments in the antiferromagnetic metals that we tested were about right where the measured ones are large, but 1 to 2 μB too high where those are about 2 μB or less. Plain r²SCAN also gives moments, small or large, to many metals that have no magnetic order."], "caution": "Some of these results are doubtful; see the notes after them.", "structure": {"cell": {"a": 2.73, "c": 18.994}, "sites": [["Mo", "1a", 0, 0, 0], ["Fe", "2g", 0, 0, 0.2058], ["Fe", "2g", 0, 0, 0.4019], ["Pt", "1d", 0.5, 0.5, 0.5], ["Pt", "2h", 0.5, 0.5, 0.1048], ["Pt", "2h", 0.5, 0.5, 0.3037]], "relaxed_in": "r²SCAN", "starting_structure": "a calculated one from the Alexandria database"}, "values": {"magnetic_order": "antiferromagnetic", "kind_of_order_is_decided_in_this_method": false, "net_moment_μB_per_formula_unit": 0.0, "site_moments_μB": {"Fe1": [3.29, -3.29], "Fe2": [3.29, -3.29], "Pt1": [0.41, -0.41], "Pt2": [0.22, -0.22], "Pt3": [0.4, -0.4]}, "with_spin_orbit": {"sizes_of_spin_moments_μB": {"Fe": 3.28, "Pt": {"from": 0.21, "to": 0.39}}}, "without_it_on_the_same_k_points": {"sizes_of_spin_moments_μB": {"Fe": 3.29, "Pt": {"from": 0.23, "to": 0.39}}}, "list_of_orders": [{"order": "the ground state's order (spins opposed in none of the Fe1–Fe1 pairs at 2.73 Å, none of the Fe1–Fe2 pairs at 3.72 Å, none of the Fe2–Fe2 pairs at 3.72 Å and all of the Fe1–Fe1 pairs at 7.80 Å)", "energy_meV_per_magnetic_atom": -4.3}, {"order": "spins opposed in none of the Fe1–Fe1 pairs at 2.73 Å, half of the Fe1–Fe2 pairs at 3.72 Å, none of the Fe2–Fe2 pairs at 3.72 Å and all of the Fe1–Fe1 pairs at 7.80 Å", "energy_meV_per_magnetic_atom": 0.0}, {"order": "parallel spins", "energy_meV_per_magnetic_atom": 0}, {"order": "spins opposed in all of the Fe1–Fe1 pairs at 2.73 Å, all of the Fe1–Fe2 pairs at 3.72 Å, all of the Fe2–Fe2 pairs at 3.72 Å and all of the Fe1–Fe1 pairs at 7.80 Å", "energy_meV_per_magnetic_atom": 120}]}, "ground_state": {"method": "r²SCAN", "program": "dft", "energy_above_hull_meV_per_atom": 9}, "notes_on_the_results": {"notes": ["By their coarse meshes of k-points, the list's energies can be several meV off.", "The magnetic order is undecided, since the lowest states are too close to rank with confidence. One of them has a net moment of 7.1 μB per formula unit, and the values are for another. Spins are parallel out to 7.72 Å, and opposed in all of the Fe1–Fe1 pairs at 7.82 Å and in none of the Fe1–Fe2 pairs at 7.94 Å.", "This is the lowest state found from 29 collinear starts. The list's distances and energies, per Fe, are from rougher runs with fewer k-points, on the structure relaxed from parallel spins. With the two compared states relaxed and with the full k-points, this state lies 2.9 meV per Fe below parallel spins. The list leaves out further states, from +4.2 up."]}}